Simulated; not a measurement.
{"material": "amorphous SiO₂/largely crystalline HfO₂ with an oxide layer of 50% Nd and 50% P", "family": "dipole layers between amorphous silica and largely crystalline hafnia", "design": {"dopant": "Nd", "codopant": "P", "share": 50}, "added_cations_1e14_per_cm2": {"Nd": 3.63, "P": 3.63}, "method": "Learned potentials made this structure. NEP89 quenched the two films, and PET-MAD relaxed them, and then, with every mass set to 25 u, melted the middle of the stack at 5000 K, held it at 3200 K for 4.5 ps, cooled it to 1400 K in 9 ps and then to 100 K, and relaxed it. r²SCAN in our DFT code at 500 eV (PAW, Γ point, dipole correction) then relaxed it for up to 12 steps, towards 0.12 eV/Å. Atoms tagged 0 stayed where the potentials put them, and those tagged 2 moved as one body. The undoped stacks' and crystalline oxides' values were calculated beforehand in our DFT code, with the same PAW files. A threshold shift is the vacuum step of a blank, which is the same stack with a layer of HfO₂, less this stack's. The learned potential is poor for open 4f shells, so it melted La in place of Nd, and only the DFT relaxation tells the two apart. There Nd is trivalent, with its 4f electrons held in the core, so their levels are left out of the gap. In trials with P alone, no chain of bonds joined the silica to the hafnia in 3 of 16 cells. The shift of such a cell is that of two separate faces with the oxide between them, and not of a bonded gate stack.", "check_against_measurements": "This method missed its check: for six elements, differences between mean shifts were 0.32 V off, where 0.25 was allowed and predicting no change gives 0.44. That supports a large change's direction, and not its size. The other quantities are unchecked. No measured shift was compared for Nd. No measured shift was compared for P.", "limits": "There is no silicon channel, gate metal or fixed charge, and the layer was put at the interface by hand. The potentials have no explicit long-range electrostatics. PET-MAD's energies favour large dipoles more than r²SCAN's do, so it probably exaggerates differences between layers. The slab's free faces can set its gap. The melt's height is fixed by an assumed volume for each oxide, which the added thickness mostly repeats.", "note": "This is one small glass. Its step scatters from glass to glass by 0.6 to 1.2 V, depending on the layer, so only the mean of many is a prediction. A state's shares are as our DFT code divides it among the atoms, and another division would give other shares.", "caution": "Some of these results are doubtful; see the notes after them.", "zero_of_the_shifts": "The blank only adds HfO₂ to HfO₂, which should shift nothing, yet its vacuum step lies 0.26 ± 0.05 V from that of the stack with no layer, for an unknown cause. So the zero of these shifts is unsure by about that much, and those from the blank were mostly more negative than the measured ones.", "threshold_shift_of_all_cells_V": {"mean": -0.519, "standard_error": 0.081, "cells": 128, "mean_from_the_stack_with_no_layer": -0.254}, "r2SCAN": {"vacuum_step_hafnia_less_silica_eV": -0.968, "slab_gap_eV": 4.2, "highest_filled_state_shares": {"Si": 0.0, "O": 0.95, "Hf": 0.03, "Nd": 0.01, "P": 0.0}, "lowest_empty_state_shares": {"Si": 0.0, "O": 0.4, "Hf": 0.6, "Nd": 0.0, "P": 0.0}, "threshold_shift_V": -1.124, "largest_force_left_eV_per_angstrom": 1.247, "dopants": {"Nd": {"effective_coordination_number": 5.73, "oxygen_bond_angstrom": 2.394, "share_of_its_oxygens_on_Si": 0.15, "share_of_its_oxygens_on_Hf": 0.5}, "P": {"effective_coordination_number": 3.91, "oxygen_bond_angstrom": 1.536, "share_of_its_oxygens_on_Si": 0.12, "share_of_its_oxygens_on_Hf": 0.44}}, "Si_O_Si_bridges": 46, "oxygens_on_one_Si": 4, "O_O_bonds": 0}, "structure_from_the_learned_potentials": {"cell_angstrom": [10.5, 10.5, 30.0], "elements": "Si O Si Si Si O O O O Si O O Si O O O O O Si O O Si O O Si Si O Si O Si O O O O Si O O Si O Si O O O Si Si O Si Si Si O Si O O O Si O O O O O O O O Si O O O O O Si O O O Hf Hf Hf Hf Hf Hf O Hf O Hf O O O O O Hf Hf O O O O Hf O O O Hf O O O O O Hf O O O O Hf Hf Hf Hf O O O O O O O O Hf O Hf O O O Hf O O O O Hf O O O O Hf O Hf O O Hf O Nd P P P O O Nd O O O Nd O O O O Nd O O O O O P O O", "tags": "111101100011101111100011001001100010010001111001001111000110010000110111121221211111212122211222211112121211212212112211112112211122112222221222111111111111111111111111", "positions_angstrom": [[9.458, 8.267, 11.798], [9.451, 9.885, 11.932], [6.606, 7.797, 11.933], [2.327, 7.378, 9.627], [8.864, 7.868, 6.4], [10.413, 1.879, 11.822], [1.636, 6.13, 10.467], [5.533, 2.681, 6.737], [7.373, 4.471, 6.097], [2.384, 2.802, 8.953], [3.26, 7.941, 13.42], [9.15, 3.602, 10.237], [5.404, 4.957, 11.797], [10.433, 10.126, 8.628], [4.974, 10.233, 10.497], [8.795, 1.021, 9.886], [9.38, 7.981, 10.195], [3.358, 1.764, 9.742], [8.049, 7.432, 9.453], [9.747, 3.645, 5.448], [7.304, 3.575, 8.541], [9.928, 2.061, 5.829], [5.864, 6.406, 12.327], [3.397, 10.344, 12.497], [4.35, 5.27, 8.857], [6.373, 3.944, 7.248], [2.448, 8.498, 10.831], [0.784, 9.171, 7.616], [3.167, 4.187, 8.738], [0.981, 5.957, 11.947], [0.138, 7.28, 12.332], [6.188, 0.344, 5.719], [8.029, 0.079, 7.564], [1.421, 7.861, 8.302], [0.019, 3.285, 10.999], [2.064, 2.247, 7.49], [4.922, 0.519, 8.071], [6.459, 2.201, 11.807], [10.311, 8.581, 6.479], [8.949, 4.845, 6.23], [3.718, 6.763, 8.937], [6.522, 2.921, 15.004], [8.11, 7.742, 12.528], [8.52, 4.47, 9.07], [4.807, 1.05, 9.593], [1.906, 10.106, 6.933], [2.13, 1.106, 6.356], [9.159, 0.884, 11.456], [5.07, 1.144, 6.571], [5.334, 5.141, 7.589], [4.944, 10.313, 12.111], [5.821, 9.047, 12.602], [5.927, 2.046, 10.261], [7.967, 5.84, 9.688], [7.746, 10.481, 5.958], [3.649, 1.097, 5.773], [9.071, 6.394, 5.725], [5.168, 4.994, 10.217], [6.44, 3.775, 12.167], [9.815, 1.931, 7.458], [0.899, 1.515, 5.358], [5.484, 1.236, 12.712], [9.45, 4.824, 7.787], [9.256, 0.728, 8.396], [8.181, 7.773, 7.885], [7.981, 8.925, 5.518], [0.208, 4.543, 11.968], [7.89, 1.561, 12.164], [8.751, 1.072, 5.241], [2.468, 8.958, 12.479], [6.764, 7.986, 10.302], [1.123, 3.085, 9.869], [6.633, 8.48, 19.976], [7.044, 9.122, 24.33], [5.251, 2.122, 19.266], [8.794, 6.538, 23.231], [5.291, 1.286, 23.228], [3.53, 4.555, 20.703], [5.292, 6.536, 23.232], [9.083, 9.213, 20.359], [6.997, 4.828, 20.631], [7.04, 3.564, 18.88], [8.67, 2.444, 19.266], [1.561, 6.475, 21.036], [1.791, 10.417, 24.699], [8.845, 1.148, 21.044], [0.047, 5.13, 22.752], [5.285, 6.114, 20.972], [0.043, 9.125, 24.331], [1.792, 6.536, 23.235], [0.039, 10.379, 22.747], [7.146, 1.025, 19.114], [1.657, 3.85, 20.914], [3.54, 10.374, 22.744], [0.043, 3.873, 24.332], [7.044, 2.399, 22.941], [1.79, 2.723, 24.756], [5.393, 3.522, 20.875], [5.156, 7.049, 18.983], [1.457, 9.29, 19.857], [7.042, 6.122, 19.005], [8.794, 7.974, 24.758], [3.341, 5.848, 19.156], [5.292, 10.415, 24.701], [7.185, 10.253, 20.649], [0.044, 7.655, 22.94], [6.613, 7.818, 15.486], [3.578, 3.251, 19.166], [8.79, 10.416, 24.705], [2.054, 7.5, 19.139], [8.794, 1.287, 23.23], [3.543, 9.122, 24.329], [8.418, 7.596, 19.378], [1.792, 7.976, 24.759], [3.802, 8.322, 19.942], [3.971, 0.612, 18.924], [7.044, 10.372, 22.745], [3.542, 7.649, 22.943], [5.208, 2.529, 17.231], [9.188, 2.384, 17.203], [8.756, 6.362, 21.041], [3.408, 10.227, 20.505], [0.042, 2.407, 22.938], [0.138, 0.076, 20.578], [1.85, 0.972, 21.144], [7.044, 7.649, 22.942], [8.79, 5.165, 24.702], [0.126, 5.002, 20.713], [1.281, 2.503, 17.016], [8.815, 3.778, 20.799], [5.293, 2.723, 24.755], [3.539, 5.122, 22.749], [5.651, 1.345, 15.709], [5.322, 0.711, 21.065], [7.04, 5.123, 22.747], [3.542, 2.4, 22.941], [5.29, 5.164, 24.705], [3.541, 3.871, 24.332], [8.794, 2.724, 24.758], [1.79, 1.288, 23.227], [10.211, 4.276, 18.745], [5.293, 7.974, 24.755], [7.043, 3.871, 24.33], [1.792, 5.166, 24.711], [3.093, 4.148, 17.16], [10.299, 5.443, 17.704], [6.817, 8.759, 16.663], [3.016, 4.649, 13.703], [6.824, 10.243, 16.204], [10.44, 1.172, 18.8], [6.86, 4.522, 16.573], [1.977, 5.698, 13.215], [1.192, 9.614, 13.197], [3.894, 0.663, 15.225], [1.818, 0.91, 14.458], [5.535, 8.565, 17.549], [3.987, 4.502, 12.487], [9.054, 5.549, 16.882], [0.136, 0.477, 16.249], [4.099, 7.635, 15.54], [2.397, 3.322, 14.042], [2.722, 7.806, 17.356], [10.395, 6.695, 18.763], [1.114, 5.449, 16.984], [8.063, 8.458, 17.52], [0.053, 1.625, 17.222], [5.04, 5.826, 17.236], [3.743, 5.246, 14.896]]}, "structure_after_r2SCAN": {"cell_angstrom": [10.5, 10.5, 30.0], "elements": "Si O Si Si Si O O O O Si O O Si O O O O O Si O O Si O O Si Si O Si O Si O O O O Si O O Si O Si O O O Si Si O Si Si Si O Si O O O Si O O O O O O O O Si O O O O O Si O O O Hf Hf Hf Hf Hf Hf O Hf O Hf O O O O O Hf Hf O O O O Hf O O O Hf O O O O O Hf O O O O Hf Hf Hf Hf O O O O O O O O Hf O Hf O O O Hf O O O O Hf O O O O Hf O Hf O O Hf O Nd P P P O O Nd O O O Nd O O O O Nd O O O O O P O O", "tags": "111101100011101111100011001001100010010001111001001111000110010000110111121221211111212122211222211112121211212212112211112112211122112222221222111111111111111111111111", "positions_angstrom": [[9.417, 8.253, 11.818], [9.279, 9.854, 12.018], [6.585, 7.684, 11.908], [2.318, 7.365, 9.603], [8.864, 7.868, 6.4], [10.393, 1.812, 11.81], [1.55, 6.138, 10.383], [5.533, 2.681, 6.737], [7.373, 4.471, 6.097], [2.384, 2.802, 8.953], [3.185, 7.807, 13.319], [9.158, 3.458, 10.151], [5.371, 4.889, 11.697], [10.433, 10.126, 8.628], [4.861, 10.182, 10.486], [8.761, 0.927, 9.895], [9.357, 8.041, 10.199], [3.346, 1.754, 9.738], [8.071, 7.406, 9.456], [9.747, 3.645, 5.448], [7.304, 3.575, 8.541], [9.928, 2.061, 5.829], [5.762, 6.329, 12.313], [3.429, 10.252, 12.638], [4.35, 5.27, 8.857], [6.373, 3.944, 7.248], [2.484, 8.479, 10.793], [0.784, 9.171, 7.616], [3.167, 4.187, 8.738], [0.884, 5.935, 11.85], [0.112, 7.264, 12.316], [6.188, 0.344, 5.719], [8.029, 0.079, 7.564], [1.421, 7.861, 8.302], [-0.004, 3.23, 10.995], [2.064, 2.247, 7.49], [4.922, 0.519, 8.071], [6.445, 2.15, 11.802], [10.311, 8.581, 6.479], [8.949, 4.845, 6.23], [3.718, 6.763, 8.937], [6.649, 2.743, 14.684], [8.09, 7.593, 12.479], [8.544, 4.434, 9.072], [4.774, 1.012, 9.595], [1.906, 10.106, 6.933], [2.13, 1.106, 6.356], [9.114, 0.838, 11.467], [5.07, 1.144, 6.571], [5.334, 5.141, 7.589], [4.932, 10.218, 12.092], [5.832, 8.968, 12.537], [5.921, 1.962, 10.265], [8.094, 5.816, 9.736], [7.746, 10.481, 5.958], [3.649, 1.097, 5.773], [9.071, 6.394, 5.725], [5.298, 4.998, 10.118], [6.384, 3.722, 12.135], [9.815, 1.931, 7.458], [0.899, 1.515, 5.358], [5.508, 1.128, 12.697], [9.45, 4.824, 7.787], [9.256, 0.728, 8.396], [8.181, 7.773, 7.885], [7.981, 8.925, 5.518], [0.028, 4.578, 11.852], [7.889, 1.586, 12.16], [8.751, 1.072, 5.241], [2.445, 8.892, 12.434], [6.736, 7.879, 10.275], [1.142, 3.074, 9.899], [6.691, 8.159, 19.493], [7.089, 8.812, 23.877], [5.324, 1.805, 18.93], [8.839, 6.228, 22.778], [5.337, 0.976, 22.776], [3.559, 4.231, 20.254], [5.337, 6.225, 22.78], [9.133, 8.9, 19.811], [7.061, 4.563, 20.206], [7.138, 3.273, 18.542], [8.745, 2.147, 18.916], [1.595, 6.188, 20.609], [1.836, 10.107, 24.247], [8.913, 0.817, 20.609], [0.092, 4.819, 22.299], [5.36, 5.824, 20.527], [0.088, 8.814, 23.878], [1.837, 6.226, 22.783], [0.084, 10.068, 22.294], [7.211, 0.728, 18.716], [1.679, 3.562, 20.454], [3.586, 10.063, 22.292], [0.088, 3.562, 23.88], [7.089, 2.089, 22.488], [1.835, 2.412, 24.304], [5.454, 3.229, 20.481], [5.156, 6.712, 18.543], [1.514, 8.983, 19.359], [7.079, 5.813, 18.499], [8.839, 7.663, 24.305], [3.398, 5.522, 18.735], [5.337, 10.104, 24.249], [7.249, 9.915, 20.197], [0.089, 7.345, 22.488], [6.5, 7.585, 14.984], [3.623, 2.875, 18.782], [8.836, 10.105, 24.253], [2.094, 7.158, 18.704], [8.839, 0.977, 22.778], [3.588, 8.812, 23.876], [8.44, 7.304, 18.816], [1.838, 7.666, 24.307], [3.843, 7.995, 19.524], [4.055, 0.289, 18.471], [7.09, 10.062, 22.292], [3.587, 7.338, 22.491], [5.391, 2.306, 16.92], [9.126, 2.057, 16.8], [8.765, 6.081, 20.543], [3.451, 9.902, 20.034], [0.087, 2.096, 22.485], [0.201, -0.264, 20.118], [1.891, 0.648, 20.686], [7.089, 7.339, 22.489], [8.835, 4.854, 24.25], [0.159, 4.724, 20.26], [1.192, 2.157, 16.453], [8.881, 3.478, 20.442], [5.338, 2.412, 24.302], [3.584, 4.811, 22.296], [5.618, 1.279, 15.266], [5.373, 0.387, 20.626], [7.085, 4.813, 22.294], [3.587, 2.089, 22.489], [5.336, 4.854, 24.252], [3.586, 3.561, 23.88], [8.839, 2.413, 24.306], [1.835, 0.978, 22.774], [10.215, 3.91, 18.327], [5.338, 7.664, 24.303], [7.088, 3.56, 23.878], [1.838, 4.855, 24.259], [3.2, 3.471, 16.642], [10.416, 5.057, 17.27], [6.689, 8.514, 16.172], [2.862, 4.366, 13.301], [6.565, 9.996, 15.733], [10.477, 0.862, 18.341], [6.966, 4.235, 16.374], [1.953, 5.584, 13.029], [1.14, 9.577, 12.989], [3.708, 1.443, 15.09], [1.723, 0.921, 14.192], [5.457, 8.199, 17.084], [3.878, 4.37, 12.118], [9.174, 5.223, 16.446], [0.031, 0.147, 15.789], [4.115, 7.051, 15.224], [2.09, 3.109, 13.251], [2.768, 7.466, 16.947], [10.489, 6.318, 18.32], [1.247, 4.962, 16.595], [7.968, 8.224, 16.988], [-0.031, 1.285, 16.772], [5.057, 5.404, 16.798], [3.597, 4.693, 14.563]]}, "notes_on_the_results": {"known_limit": "Where our DFT code holds a lanthanide's 4f shell in the core, it uses pslibrary's PAW files with an added f projector. That projector was set by agreement with VASP, so a repeat in VASP isn't wholly independent. "}, "run_times": ["melt and quench of 2 cells with the learned potential PET-MAD, 64 runs (168 atoms): 2,090 to 5,038 s each on 4 vCPUs (AMD EPYC, Intel Xeon).", "r²SCAN relaxation in our DFT code, 128 runs (168 atoms): 156 to 801 s each on 16 vCPUs (AMD EPYC, Intel Xeon).", "HSE06 single point in our DFT code, 4 runs (168 atoms): 459 to 855 s each on 16 vCPUs (AMD EPYC, Intel Xeon)."]}